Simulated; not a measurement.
{"formula": "Na2TcF6", "space_group": "P-3m1", "property": "dielectric response", "method": {"name": "r²SCAN finite displacements for the vibrations and the Born charges, by forces and Berry phases, and HSE06 perturbation theory for the electronic permittivity, at 0 K, in its magnetic order and averaged over that order's domains", "program": "dft", "known_error": "In our tests of this method on magnetic insulators in which HSE06 gave a value, most of them with a U, the electronic permittivity was typically 5% from the measured one (12 crystals, whose mean errors reached 10%), and the static one typically 7% (15, many measured at room temperature, whose mean errors reached 21%), but no tested crystal had a moment on a 4d or 5d metal."}, "notes": ["Perturbation theory here doesn't take r²SCAN with spin, so the electronic permittivity is HSE06's, on the same structure.", "The indices and the reflectance, at normal incidence, hold well below the gap and above the vibrations, and the polarisability is by Clausius and Mossotti's relation. A single permittivity is a mean over directions, and the single index and the reflectance follow from the mean electronic permittivity. The principal indices are listed lowest first, and the birefringence is their spread.", "Tensors have x along a and y in the plane of a and b, and a Born tensor is that of the atom at its site's listed position, with a row for each direction of the field.", "The listed frequencies are harmonic, at Γ and transverse, with each degenerate set given once, and a negative one is imaginary. Stability away from Γ wasn't calculated.", "The remaining notes are on the crystal's structure and ground state.", "r²SCAN can choose the wrong magnetic order, or give one to a crystal that really has none."], "caution": "Some of these results are doubtful; see the notes after them.", "structure": {"cell": {"a": 5.543, "c": 4.332}, "sites": [["Na", "2d", "1/3", "2/3", 0.3456], ["Tc", "1a", 0, 0, 0], ["F", "6i", 0.1695, 0.8305, 0.7575]], "relaxed_in": "r²SCAN", "starting_structure": "a calculated one from the Materials Project"}, "values": {"static_permittivity": null, "electronic_permittivity": 2.18, "ionic_permittivity": null, "refractive_index": 1.48, "principal_refractive_indices": [1.465, 1.48, 1.48], "birefringence": 0.016, "reflectance_below_the_gap": 0.037, "electronic_polarisability_Å3_per_formula_unit": 7.75, "static_permittivity_tensor": null, "electronic_permittivity_tensor": [[2.19, 0, 0], [0, 2.19, 0], [0, 0, 2.15]], "born_charges_e": [{"site": "Na", "mean": 1.22, "tensor": [[1.23, 0, 0], [0, 1.23, 0], [0, 0, 1.2]]}, {"site": "Tc", "mean": 3.72, "tensor": [[3.76, 0, 0], [0, 3.76, 0], [0, 0, 3.66]]}, {"site": "F", "mean": -1.03, "tensor": [[-1.26, 0.39, 0.48], [0.39, -0.81, -0.28], [0.49, -0.28, -1.01]]}], "infrared_active_frequencies_cm-1": [47, 114, 230, 240, 265, 567, 572], "permittivity_that_each_adds": null, "other_optical_frequencies_cm-1": [-121, 80, 101, 114, 195, 238, 279, 527, 626], "highest_polar_longitudinal_frequency_cm-1": 657}, "ground_state": {"method": "r²SCAN", "program": "dft", "energy_above_hull_meV_per_atom": 85, "magnetic_order": "antiferromagnetic"}, "notes_on_the_results": {"notes": ["The static permittivity is too unsure to count as a result. A vibration at Γ is imaginary, at 121i cm⁻¹, so in r²SCAN the crystal would distort, unless zero-point motion or heat holds it. The ions' response holds only at a minimum. Moving the atoms along the vibration at 121i cm⁻¹ would lower the space group to P-3. As calculated, the static permittivity would be 42.5 in the plane of a and b and 9.27 along c, with a mean of 31.4.", "The lowest optical vibration's kinetic energy is 100% F, and the highest one's 100% F.", "The structure's symmetry forbids piezoelectricity.", "For comparison, the crystal was relaxed again and calculated wholly in PBEsol, with a U of 3.5 eV on Tc. Its volume there is 17.9% larger, and its space group is C2/m. Its gap on the k-mesh is then 3.44 eV. That gives a mean electronic permittivity of 2.09 and no firm static one, with the lowest vibration at 54i cm⁻¹. That relaxation, and any run in PBEsol with phonons or Berry phases, count in this record's times, but not in its values.", "The remaining notes are on the crystal's structure and ground state.", "The crystal lies 85 meV per atom above another structure of this formula, one from OQMD in space group P4_2/mnm.", "Without a U, the gap in r²SCAN of a compound with moments on an open d shell can be several times too narrow."]}, "run_times": {"this_property": ["r²SCAN finite-difference Γ-point phonons with their ground state (18 atoms, 75 k-points, spin-polarised): 4.2 min on 16 vCPUs (Intel Xeon).", "r²SCAN single point with Berry-phase polarisation, 17 runs (18 atoms, 6×6×6 k-mesh, spin-polarised): 6 to 88 s each on 16 vCPUs, summing to 13 min.", "HSE06 single point (18 atoms, 24 k-points, spin-polarised): 17 s on 16 vCPUs (Intel Xeon).", "HSE06 DFPT permittivity and Born charges with their ground state (18 atoms, 24 k-points, further k-points of its own for the field's response, spin-polarised): 4.2 min on 32 vCPUs (Intel Xeon).", "PBEsol+U single point (18 atoms, 45 k-points, spin-polarised): 10 s on 4 vCPUs (AMD EPYC).", "PBEsol+U single point (18 atoms, 192 k-points, spin-polarised): 12 s on 16 vCPUs (AMD EPYC).", "PBEsol+U relaxation, 2 runs (18 atoms, spin-polarised): 8 s (50 k-points, 2 steps) and 15 s (45 k-points, 17 steps) on 16 vCPUs (AMD EPYC).", "PBEsol+U single point with band energies, 2 runs (18 atoms, 192 k-points, spin-polarised): 14 s (bands at 44 k-points) and 19 s (bands at 78 k-points) on 16 vCPUs (AMD EPYC).", "PBEsol+U DFPT Γ-point phonons, permittivity and Born charges with their ground state (18 atoms, 50 k-points, further k-points of its own for the field's response, spin-polarised): 63 s on 16 vCPUs (Intel Xeon).", "Together these used 7.6 vCPU-hours."]}}